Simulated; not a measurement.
{"material": "amorphous P₂Si₂O₉ on 4H-SiC", "family": "amorphous insulators on GaN and silicon carbide", "design": {"channel": "4H-SiC", "host": "P", "guest": "Si", "share": 0.5, "nitrogen": 0}, "what": "one periodic stack of amorphous P₂Si₂O₉ and 4H-SiC(0001), with two interfaces", "formula": "C120H24O84P16Si136", "method": "Quenched from the melt with the learned potential PET-MAD, and partly relaxed in r²SCAN with the channel's inner planes held. The barriers use this stack's line-up, HSE06 edges for the channel, and dielectric-dependent PBE0 edges for the vibrating glass. The channel is two mirrored halves, whose backs are capped with hydrogen and face each other across a gap.", "check_against_measurements": {"summary": "Barriers for holes were compared with 18 photoemission values from three groups, mostly of simple oxides on GaN. A change of insulator within one group's values was 0.63 eV off, against 1.03 eV for predicting no change, but among the metal oxides alone it was hardly better than predicting no change. Barriers for electrons failed the same check (1.6 eV off, no better than no change), and oxynitrides, the interface's own dipole and the other properties are unchecked.", "properties": {"barrier for holes": {"bar": "missed, with an error in a change of 0.63 eV, where 0.5 was allowed and predicting no change gives 1.03", "least_change_taken_as_resolved": "0.65 eV"}}, "failed": {"barrier for electrons": "an error in a change of 1.63 eV, against a bar of 0.50 and 1.60 for predicting no change"}}, "known_limit": "Against 12 measured cases on GaN and SiC, ten of this method's conduction edges were within about 0.8 eV, as often high as low. MgO's was about 3 eV too low, and that of an oxide of Al and Ti 1.5 eV too high. So a change in the barrier for electrons between insulators was no better than predicting none.", "caveats": ["By our own rule, a cell is partly crystallised if its cations' strongest Bragg peak is over half a perfect crystal's. Glassy ones have 0.15 to 0.4 of it, and some lie between.", "The hybrid's gaps of these glasses can miss those of real films by about 2 eV either way. Silica's is 9.9 eV against a measured 8.9 (Afanas'ev and Stesmans, 2000), and MgO's barriers on GaN are 2.3 eV for holes and 0.1 for electrons, against a measured 1.2 and 2.8 (Supardan and colleagues, 2019)."], "against_photoemission": "This very pair wasn't compared. In the check's SiO₂ on 4H-SiC, the insulator's conduction edge over the channel's valence edge is 0.13 eV above one group's measured value, and the barrier for holes is 0.88 eV above one group's measured value. This design may miss by another amount.", "quench_ps": 13.8, "partly_crystallised": false, "strongest_bragg_peak_of_the_cations": 0.232, "barriers_ev": {"electrons": 3.621, "holes": 2.446}, "r2scan_gap_at_one_k_point_ev": 2.601, "largest_force_left_ev_angstrom": 0.054, "structure_from_learned_potential": {"lattice_angstrom": [[9.228, 5.328, 0.0], [-9.228, 5.328, 0.0], [0.0, 0.0, 47.367]], "sites_fractional": [["Si", 0.9989, 0.5033, 0.5764], ["Si", 0.1704, 0.8365, 0.5818], ["Si", 0.9914, 0.9953, 0.5801], ["Si", 0.1643, 0.3275, 0.5791], ["Si", 0.333, 0.6668, 0.5774], ["Si", 0.3304, 0.1733, 0.5791], ["Si", 0.505, 0.5022, 0.5787], ["Si", 0.6614, 0.8334, 0.5784], ["Si", 0.4994, 0.9998, 0.5776], ["Si", 0.662, 0.3351, 0.578], ["Si", 0.8286, 0.6651, 0.579], ["Si", 0.8313, 0.1715, 0.5774], ["C", 0.1671, 0.6704, 0.5656], ["C", 0.3323, 0.0039, 0.5671], ["C", 0.1601, 0.1617, 0.5653], ["C", 0.3322, 0.4972, 0.5666], ["C", 0.4977, 0.8333, 0.5636], ["C", 0.4969, 0.3336, 0.5643], ["C", 0.667, 0.6709, 0.5648], ["C", 0.8294, 0.0018, 0.566], ["C", 0.6644, 0.1687, 0.5653], ["C", 0.8311, 0.5002, 0.5646], ["C", 0.0003, 0.8321, 0.5675], ["C", 0.0013, 0.3354, 0.5655], ["Si", 0.1669, 0.6683, 0.5254], ["Si", 0.3325, 0.0006, 0.5261], ["Si", 0.1654, 0.1654, 0.5256], ["Si", 0.3333, 0.4992, 0.5259], ["Si", 0.4998, 0.8331, 0.5247], ["Si", 0.4992, 0.3332, 0.5251], ["Si", 0.6667, 0.6675, 0.5253], ["Si", 0.8326, 0.0002, 0.5256], ["Si", 0.666, 0.1669, 0.5252], ["Si", 0.8327, 0.5002, 0.5251], ["Si", 0.0005, 0.8331, 0.5264], ["Si", 0.0006, 0.3335, 0.5252], ["C", 0.1667, 0.5, 0.5122], ["C", 0.3333, 0.8333, 0.5122], ["C", 0.1667, 1.0, 0.5122], ["C", 0.3333, 0.3333, 0.5122], ["C", 0.5, 0.6667, 0.5122], ["C", 0.5, 0.1667, 0.5122], ["C", 0.6667, 0.5, 0.5122], ["C", 0.8333, 0.8333, 0.5122], ["C", 0.6667, 1.0, 0.5122], ["C", 0.8333, 0.3333, 0.5122], ["C", 0.0, 0.6667, 0.5122], ["C", 0.0, 0.1667, 0.5122], ["Si", 0.1667, 0.5, 0.4722], ["Si", 0.3333, 0.8333, 0.4722], ["Si", 0.1667, 1.0, 0.4722], ["Si", 0.3333, 0.3333, 0.4722], ["Si", 0.5, 0.6667, 0.4722], ["Si", 0.5, 0.1667, 0.4722], ["Si", 0.6667, 0.5, 0.4722], ["Si", 0.8333, 0.8333, 0.4722], ["Si", 0.6667, 1.0, 0.4722], ["Si", 0.8333, 0.3333, 0.4722], ["Si", 0.0, 0.6667, 0.4722], ["Si", 0.0, 0.1667, 0.4722], ["C", 0.1667, 0.6667, 0.4589], ["C", 0.3333, 0.0, 0.4589], ["C", 0.1667, 0.1667, 0.4589], ["C", 0.3333, 0.5, 0.4589], ["C", 0.5, 0.8333, 0.4589], ["C", 0.5, 0.3333, 0.4589], ["C", 0.6667, 0.6667, 0.4589], ["C", 0.8333, 0.0, 0.4589], ["C", 0.6667, 0.1667, 0.4589], ["C", 0.8333, 0.5, 0.4589], ["C", 0.0, 0.8333, 0.4589], ["C", 0.0, 0.3333, 0.4589], ["Si", 0.1667, 0.6667, 0.4191], ["Si", 0.3333, 0.0, 0.4191], ["Si", 0.1667, 0.1667, 0.4191], ["Si", 0.3333, 0.5, 0.4191], ["Si", 0.5, 0.8333, 0.4191], ["Si", 0.5, 0.3333, 0.4191], ["Si", 0.6667, 0.6667, 0.4191], ["Si", 0.8333, 0.0, 0.4191], ["Si", 0.6667, 0.1667, 0.4191], ["Si", 0.8333, 0.5, 0.4191], ["Si", 0.0, 0.8333, 0.4191], ["Si", 0.0, 0.3333, 0.4191], ["C", 1.0, 0.5, 0.4059], ["C", 0.1667, 0.8333, 0.4059], ["C", 0.0, 0.0, 0.4059], ["C", 0.1667, 0.3333, 0.4059], ["C", 0.3333, 0.6667, 0.4059], ["C", 0.3333, 0.1667, 0.4059], ["C", 0.5, 0.5, 0.4059], ["C", 0.6667, 0.8333, 0.4059], ["C", 0.5, 1.0, 0.4059], ["C", 0.6667, 0.3333, 0.4059], ["C", 0.8333, 0.6667, 0.4059], ["C", 0.8333, 0.1667, 0.4059], ["Si", 1.0, 0.5, 0.3659], ["Si", 0.1667, 0.8333, 0.3659], ["Si", 0.0, 0.0, 0.3659], ["Si", 0.1667, 0.3333, 0.3659], ["Si", 0.3333, 0.6667, 0.3659], ["Si", 0.3333, 0.1667, 0.3659], ["Si", 0.5, 0.5, 0.3659], ["Si", 0.6667, 0.8333, 0.3659], ["Si", 0.5, 1.0, 0.3659], ["Si", 0.6667, 0.3333, 0.3659], ["Si", 0.8333, 0.6667, 0.3659], ["Si", 0.8333, 0.1667, 0.3659], ["C", 0.1667, 0.6667, 0.3526], ["C", 0.3333, 0.0, 0.3526], ["C", 0.1667, 0.1667, 0.3526], ["C", 0.3333, 0.5, 0.3526], ["C", 0.5, 0.8333, 0.3526], ["C", 0.5, 0.3333, 0.3526], ["C", 0.6667, 0.6667, 0.3526], ["C", 0.8333, 0.0, 0.3526], ["C", 0.6667, 0.1667, 0.3526], ["C", 0.8333, 0.5, 0.3526], ["C", 0.0, 0.8333, 0.3526], ["C", 0.0, 0.3333, 0.3526], ["H", 0.1667, 0.6667, 0.33], ["H", 0.3333, 0.0, 0.33], ["H", 0.1667, 0.1667, 0.33], ["H", 0.3333, 0.5, 0.33], ["H", 0.5, 0.8333, 0.33], ["H", 0.5, 0.3333, 0.33], ["H", 0.6667, 0.6667, 0.33], ["H", 0.8333, 0.0, 0.33], ["H", 0.6667, 0.1667, 0.33], ["H", 0.8333, 0.5, 0.33], ["H", 0.0, 0.8333, 0.33], ["H", 0.0, 0.3333, 0.33], ["Si", 0.0032, 0.5032, 0.9976], ["Si", 0.1686, 0.8329, 0.0001], ["Si", 0.0034, 0.9964, 0.9993], ["Si", 0.1656, 0.336, 0.0007], ["Si", 0.3393, 0.6726, 0.0015], ["Si", 0.3376, 0.1732, 0.9998], ["Si", 0.5103, 0.5047, 0.9991], ["Si", 0.673, 0.8423, 0.0004], ["Si", 0.5109, 0.0052, 0.9997], ["Si", 0.6744, 0.3397, 0.0005], ["Si", 0.8374, 0.6671, 0.0024], ["Si", 0.8381, 0.1698, 0.0017], ["C", 0.1717, 0.6699, 0.0132], ["C", 0.3393, 0.0041, 0.0111], ["C", 0.168, 0.1681, 0.0122], ["C", 0.3383, 0.5015, 0.0116], ["C", 0.5056, 0.8384, 0.0141], ["C", 0.5038, 0.3363, 0.0132], ["C", 0.6699, 0.6728, 0.0133], ["C", 0.841, 0.0031, 0.0136], ["C", 0.6712, 0.1714, 0.0136], ["C", 0.8378, 0.502, 0.0146], ["C", 0.0042, 0.8345, 0.014], ["C", 0.0027, 0.3361, 0.0136], ["Si", 0.1668, 0.667, 0.053], ["Si", 0.3348, 0.0008, 0.0525], ["Si", 0.1663, 0.1667, 0.0529], ["Si", 0.3343, 0.5, 0.0528], ["Si", 0.501, 0.8344, 0.0536], ["Si", 0.5006, 0.3339, 0.0531], ["Si", 0.6668, 0.6677, 0.0532], ["Si", 0.8351, 0.0002, 0.0533], ["Si", 0.6673, 0.1678, 0.0534], ["Si", 0.8344, 0.5, 0.0535], ["Si", 0.0005, 0.8333, 0.0535], ["Si", 0.0002, 0.3341, 0.0532], ["C", 0.1667, 0.5, 0.0663], ["C", 0.3333, 0.8333, 0.0663], ["C", 0.1667, 1.0, 0.0663], ["C", 0.3333, 0.3333, 0.0663], ["C", 0.5, 0.6667, 0.0663], ["C", 0.5, 0.1667, 0.0663], ["C", 0.6667, 0.5, 0.0663], ["C", 0.8333, 0.8333, 0.0663], ["C", 0.6667, 1.0, 0.0663], ["C", 0.8333, 0.3333, 0.0663], ["C", 0.0, 0.6667, 0.0663], ["C", 0.0, 0.1667, 0.0663], ["Si", 0.1667, 0.5, 0.1063], ["Si", 0.3333, 0.8333, 0.1063], ["Si", 0.1667, 1.0, 0.1063], ["Si", 0.3333, 0.3333, 0.1063], ["Si", 0.5, 0.6667, 0.1063], ["Si", 0.5, 0.1667, 0.1063], ["Si", 0.6667, 0.5, 0.1063], ["Si", 0.8333, 0.8333, 0.1063], ["Si", 0.6667, 1.0, 0.1063], ["Si", 0.8333, 0.3333, 0.1063], ["Si", 0.0, 0.6667, 0.1063], ["Si", 0.0, 0.1667, 0.1063], ["C", 0.1667, 0.6667, 0.1196], ["C", 0.3333, 0.0, 0.1196], ["C", 0.1667, 0.1667, 0.1196], ["C", 0.3333, 0.5, 0.1196], ["C", 0.5, 0.8333, 0.1196], ["C", 0.5, 0.3333, 0.1196], ["C", 0.6667, 0.6667, 0.1196], ["C", 0.8333, 0.0, 0.1196], ["C", 0.6667, 0.1667, 0.1196], ["C", 0.8333, 0.5, 0.1196], ["C", 0.0, 0.8333, 0.1196], ["C", 0.0, 0.3333, 0.1196], ["Si", 0.1667, 0.6667, 0.1595], ["Si", 0.3333, 0.0, 0.1595], ["Si", 0.1667, 0.1667, 0.1595], ["Si", 0.3333, 0.5, 0.1595], ["Si", 0.5, 0.8333, 0.1595], ["Si", 0.5, 0.3333, 0.1595], ["Si", 0.6667, 0.6667, 0.1595], ["Si", 0.8333, 0.0, 0.1595], ["Si", 0.6667, 0.1667, 0.1595], ["Si", 0.8333, 0.5, 0.1595], ["Si", 0.0, 0.8333, 0.1595], ["Si", 0.0, 0.3333, 0.1595], ["C", 1.0, 0.5, 0.1726], ["C", 0.1667, 0.8333, 0.1726], ["C", 0.0, 0.0, 0.1726], ["C", 0.1667, 0.3333, 0.1726], ["C", 0.3333, 0.6667, 0.1726], ["C", 0.3333, 0.1667, 0.1726], ["C", 0.5, 0.5, 0.1726], ["C", 0.6667, 0.8333, 0.1726], ["C", 0.5, 1.0, 0.1726], ["C", 0.6667, 0.3333, 0.1726], ["C", 0.8333, 0.6667, 0.1726], ["C", 0.8333, 0.1667, 0.1726], ["Si", 1.0, 0.5, 0.2126], ["Si", 0.1667, 0.8333, 0.2126], ["Si", 0.0, 0.0, 0.2126], ["Si", 0.1667, 0.3333, 0.2126], ["Si", 0.3333, 0.6667, 0.2126], ["Si", 0.3333, 0.1667, 0.2126], ["Si", 0.5, 0.5, 0.2126], ["Si", 0.6667, 0.8333, 0.2126], ["Si", 0.5, 1.0, 0.2126], ["Si", 0.6667, 0.3333, 0.2126], ["Si", 0.8333, 0.6667, 0.2126], ["Si", 0.8333, 0.1667, 0.2126], ["C", 0.1667, 0.6667, 0.2259], ["C", 0.3333, 0.0, 0.2259], ["C", 0.1667, 0.1667, 0.2259], ["C", 0.3333, 0.5, 0.2259], ["C", 0.5, 0.8333, 0.2259], ["C", 0.5, 0.3333, 0.2259], ["C", 0.6667, 0.6667, 0.2259], ["C", 0.8333, 0.0, 0.2259], ["C", 0.6667, 0.1667, 0.2259], ["C", 0.8333, 0.5, 0.2259], ["C", 0.0, 0.8333, 0.2259], ["C", 0.0, 0.3333, 0.2259], ["H", 0.1667, 0.6667, 0.2485], ["H", 0.3333, 0.0, 0.2485], ["H", 0.1667, 0.1667, 0.2485], ["H", 0.3333, 0.5, 0.2485], ["H", 0.5, 0.8333, 0.2485], ["H", 0.5, 0.3333, 0.2485], ["H", 0.6667, 0.6667, 0.2485], ["H", 0.8333, 0.0, 0.2485], ["H", 0.6667, 0.1667, 0.2485], ["H", 0.8333, 0.5, 0.2485], ["H", 0.0, 0.8333, 0.2485], ["H", 0.0, 0.3333, 0.2485], ["O", 0.5266, 0.9441, 0.7521], ["O", 0.8296, 0.2023, 0.6119], ["O", 0.8309, 0.42, 0.7475], ["Si", 0.4971, 0.859, 0.6896], ["P", 0.5096, 0.2916, 0.7826], ["Si", 0.0766, 0.8943, 0.9449], ["O", 0.4675, 0.1528, 0.6577], ["O", 0.2378, 0.8897, 0.6782], ["Si", 0.863, 0.7232, 0.7249], ["O", 0.0065, 0.5124, 0.6111], ["O", 0.8556, 0.6688, 0.7576], ["O", 0.4337, 0.2938, 0.8078], ["P", 0.7901, 0.9305, 0.7029], ["P", 0.3718, 0.8747, 0.7582], ["O", 0.2478, 0.0955, 0.7117], ["O", 0.3646, 0.6911, 0.9673], ["O", 0.0962, 0.6404, 0.6562], ["Si", 0.1978, 0.9257, 0.7095], ["O", 0.6331, 0.4506, 0.7727], ["O", 0.3287, 0.189, 0.9649], ["O", 0.4179, 0.2225, 0.7553], ["O", 0.796, 0.133, 0.7839], ["O", 0.5337, 0.5037, 0.612], ["O", 0.82, 0.1495, 0.9674], ["Si", 0.6705, 0.4949, 0.6286], ["O", 0.1457, 0.117, 0.652], ["O", 0.9609, 0.5498, 0.9038], ["P", 0.1906, 0.37, 0.9343], ["P", 0.8009, 0.5089, 0.7666], ["P", 0.8569, 0.2046, 0.6437], ["O", 0.6577, 0.3496, 0.6121], ["O", 0.96, 0.9771, 0.6136], ["O", 0.4734, 0.3717, 0.7084], ["O", 0.1784, 0.4962, 0.727], ["O", 0.1502, 0.3351, 0.9652], ["O", 0.2035, 0.5942, 0.8751], ["Si", 0.6914, 0.5105, 0.9531], ["Si", 0.1394, 0.8142, 0.6499], ["P", 0.2475, 0.2569, 0.6351], ["O", 0.3309, 0.8978, 0.7887], ["O", 0.2084, 0.0197, 0.9253], ["O", 0.682, 0.8773, 0.9659], ["Si", 0.9318, 0.435, 0.8127], ["O", 0.6626, 0.3031, 0.6934], ["P", 0.6888, 0.0177, 0.9512], ["O", 0.2124, 0.2476, 0.9229], ["O", 0.0157, 0.3763, 0.7926], ["O", 0.5363, 0.0274, 0.6955], ["O", 0.0103, 0.9756, 0.9644], ["O", 0.8242, 0.6544, 0.9682], ["O", 0.7917, 0.288, 0.8253], ["O", 0.9098, 0.106, 0.6508], ["O", 0.3374, 0.5124, 0.9313], ["O", 0.9889, 0.2633, 0.7465], ["O", 0.8289, 0.4905, 0.6498], ["O", 0.3356, 0.3778, 0.6535], ["O", 0.2946, 0.7013, 0.7575], ["Si", 0.9778, 0.9812, 0.6487], ["O", 0.4974, 0.7754, 0.9198], ["O", 0.6121, 0.4878, 0.6604], ["O", 0.8691, 0.5278, 0.7967], ["O", 0.637, 0.8322, 0.6131], ["O", 0.7118, 0.1601, 0.6581], ["O", 0.2365, 0.3031, 0.7391], ["O", 0.6262, 0.8254, 0.695], ["P", 0.117, 0.3246, 0.7247], ["O", 0.5463, 0.0113, 0.9651], ["Si", 0.2155, 0.6666, 0.844], ["P", 0.3348, 0.6285, 0.7322], ["O", 0.154, 0.299, 0.6137], ["O", 0.1923, 0.8408, 0.6166], ["O", 0.7355, 0.5406, 0.92], ["O", 0.3568, 0.7348, 0.7068], ["Si", 0.6256, 0.4402, 0.6918], ["O", 0.9724, 0.7777, 0.9218], ["O", 0.0068, 0.5031, 0.965], ["O", 0.8744, 0.9106, 0.678], ["O", 0.3494, 0.6857, 0.6117], ["O", 0.0296, 0.8078, 0.7147], ["P", 0.966, 0.2217, 0.7792], ["O", 0.3214, 0.1974, 0.6133], ["O", 0.0547, 0.5535, 0.8328], ["O", 0.8148, 0.0728, 0.7105], ["O", 0.007, 0.841, 0.6508], ["O", 0.1571, 0.8372, 0.9658], ["O", 0.0425, 0.15, 0.7892], ["O", 0.0844, 0.3893, 0.9155], ["O", 0.7553, 0.5822, 0.7069], ["P", 0.368, 0.6787, 0.935], ["O", 0.4604, 0.8268, 0.6569], ["O", 0.3552, 0.7028, 0.8231], ["O", 0.5431, 0.5085, 0.9647], ["O", 0.5939, 0.206, 0.7848], ["O", 0.8061, 0.6421, 0.6129], ["P", 0.5823, 0.1621, 0.6756], ["O", 0.6768, 0.3617, 0.966], ["Si", 0.3945, 0.8752, 0.8192], ["Si", 0.346, 0.25, 0.7272], ["P", 0.9703, 0.5064, 0.6425], ["O", 0.4545, 0.2563, 0.9172], ["O", 0.5629, 0.0063, 0.8211], ["P", 0.3178, 0.1803, 0.9319], ["O", 0.2793, 0.9071, 0.7374], ["O", 0.5035, 0.9802, 0.6118], ["O", 0.4517, 0.5992, 0.7373], ["O", 0.9706, 0.3645, 0.6529], ["O", 0.857, 0.6745, 0.8743], ["O", 0.7109, 0.0382, 0.9212], ["O", 0.271, 0.8438, 0.8439], ["P", 0.8787, 0.64, 0.9028], ["Si", 0.1108, 0.5508, 0.9038], ["O", 0.8132, 0.844, 0.7273], ["Si", 0.4898, 0.8304, 0.6241], ["Si", 0.683, 0.1528, 0.8045], ["O", 0.2234, 0.6695, 0.9261], ["O", 0.0829, 0.2753, 0.6958]]}, "structure_after_r2scan": {"lattice_angstrom": [[9.228, 5.328, 0.0], [-9.228, 5.328, 0.0], [0.0, 0.0, 47.367]], "sites_fractional": [["Si", 0.9976, 0.4999, 0.5764], ["Si", 0.1692, 0.8331, 0.5814], ["Si", 0.9904, 0.992, 0.5799], ["Si", 0.1632, 0.3247, 0.5789], ["Si", 0.3319, 0.6637, 0.5772], ["Si", 0.3297, 0.1705, 0.5788], ["Si", 0.5037, 0.4997, 0.5784], ["Si", 0.6611, 0.8308, 0.5781], ["Si", 0.4983, 0.9967, 0.5778], ["Si", 0.661, 0.3321, 0.5778], ["Si", 0.8275, 0.6618, 0.579], ["Si", 0.8305, 0.1686, 0.5776], ["C", 0.1658, 0.667, 0.5655], ["C", 0.3318, 0.0015, 0.5671], ["C", 0.1592, 0.159, 0.5652], ["C", 0.331, 0.4947, 0.5665], ["C", 0.4968, 0.8308, 0.5635], ["C", 0.4961, 0.3312, 0.5642], ["C", 0.6664, 0.6685, 0.5647], ["C", 0.829, 0.9998, 0.566], ["C", 0.6636, 0.1659, 0.5654], ["C", 0.8306, 0.4976, 0.5646], ["C", 0.9991, 0.8292, 0.5674], ["C", 0.0002, 0.3326, 0.5655], ["Si", 0.1667, 0.6676, 0.5255], ["Si", 0.3326, 0.0002, 0.5261], ["Si", 0.1651, 0.1648, 0.5256], ["Si", 0.3331, 0.4986, 0.5258], ["Si", 0.4997, 0.8328, 0.5247], ["Si", 0.4991, 0.3328, 0.5251], ["Si", 0.6667, 0.6672, 0.5253], ["Si", 0.8324, 0.9998, 0.5257], ["Si", 0.6657, 0.1664, 0.5254], ["Si", 0.8326, 0.4998, 0.5252], ["Si", 0.0002, 0.8324, 0.5264], ["Si", 0.0004, 0.3329, 0.5253], ["C", 0.1667, 0.5, 0.5122], ["C", 0.3333, 0.8333, 0.5122], ["C", 0.1667, 1.0, 0.5122], ["C", 0.3333, 0.3333, 0.5122], ["C", 0.5, 0.6667, 0.5122], ["C", 0.5, 0.1667, 0.5122], ["C", 0.6667, 0.5, 0.5122], ["C", 0.8333, 0.8333, 0.5122], ["C", 0.6667, 1.0, 0.5122], ["C", 0.8333, 0.3333, 0.5122], ["C", 0.0, 0.6667, 0.5122], ["C", 0.0, 0.1667, 0.5122], ["Si", 0.1667, 0.5, 0.4722], ["Si", 0.3333, 0.8333, 0.4722], ["Si", 0.1667, 1.0, 0.4722], ["Si", 0.3333, 0.3333, 0.4722], ["Si", 0.5, 0.6667, 0.4722], ["Si", 0.5, 0.1667, 0.4722], ["Si", 0.6667, 0.5, 0.4722], ["Si", 0.8333, 0.8333, 0.4722], ["Si", 0.6667, 1.0, 0.4722], ["Si", 0.8333, 0.3333, 0.4722], ["Si", 0.0, 0.6667, 0.4722], ["Si", 0.0, 0.1667, 0.4722], ["C", 0.1667, 0.6667, 0.4589], ["C", 0.3333, 0.0, 0.4589], ["C", 0.1667, 0.1667, 0.4589], ["C", 0.3333, 0.5, 0.4589], ["C", 0.5, 0.8333, 0.4589], ["C", 0.5, 0.3333, 0.4589], ["C", 0.6667, 0.6667, 0.4589], ["C", 0.8333, 0.0, 0.4589], ["C", 0.6667, 0.1667, 0.4589], ["C", 0.8333, 0.5, 0.4589], ["C", 0.0, 0.8333, 0.4589], ["C", 0.0, 0.3333, 0.4589], ["Si", 0.1667, 0.6667, 0.4191], ["Si", 0.3333, 0.0, 0.4191], ["Si", 0.1667, 0.1667, 0.4191], ["Si", 0.3333, 0.5, 0.4191], ["Si", 0.5, 0.8333, 0.4191], ["Si", 0.5, 0.3333, 0.4191], ["Si", 0.6667, 0.6667, 0.4191], ["Si", 0.8333, 0.0, 0.4191], ["Si", 0.6667, 0.1667, 0.4191], ["Si", 0.8333, 0.5, 0.4191], ["Si", 0.0, 0.8333, 0.4191], ["Si", 0.0, 0.3333, 0.4191], ["C", 1.0, 0.5, 0.4059], ["C", 0.1667, 0.8333, 0.4059], ["C", 0.0, 0.0, 0.4059], ["C", 0.1667, 0.3333, 0.4059], ["C", 0.3333, 0.6667, 0.4059], ["C", 0.3333, 0.1667, 0.4059], ["C", 0.5, 0.5, 0.4059], ["C", 0.6667, 0.8333, 0.4059], ["C", 0.5, 1.0, 0.4059], ["C", 0.6667, 0.3333, 0.4059], ["C", 0.8333, 0.6667, 0.4059], ["C", 0.8333, 0.1667, 0.4059], ["Si", 1.0, 0.5, 0.3659], ["Si", 0.1667, 0.8333, 0.3659], ["Si", 0.0, 0.0, 0.3659], ["Si", 0.1667, 0.3333, 0.3659], ["Si", 0.3333, 0.6667, 0.3659], ["Si", 0.3333, 0.1667, 0.3659], ["Si", 0.5, 0.5, 0.3659], ["Si", 0.6667, 0.8333, 0.3659], ["Si", 0.5, 1.0, 0.3659], ["Si", 0.6667, 0.3333, 0.3659], ["Si", 0.8333, 0.6667, 0.3659], ["Si", 0.8333, 0.1667, 0.3659], ["C", 0.1667, 0.6667, 0.3526], ["C", 0.3333, 0.0, 0.3526], ["C", 0.1667, 0.1667, 0.3526], ["C", 0.3333, 0.5, 0.3526], ["C", 0.5, 0.8333, 0.3526], ["C", 0.5, 0.3333, 0.3526], ["C", 0.6667, 0.6667, 0.3526], ["C", 0.8333, 0.0, 0.3526], ["C", 0.6667, 0.1667, 0.3526], ["C", 0.8333, 0.5, 0.3526], ["C", 0.0, 0.8333, 0.3526], ["C", 0.0, 0.3333, 0.3526], ["H", 0.1667, 0.6667, 0.33], ["H", 0.3333, 0.0, 0.33], ["H", 0.1667, 0.1667, 0.33], ["H", 0.3333, 0.5, 0.33], ["H", 0.5, 0.8333, 0.33], ["H", 0.5, 0.3333, 0.33], ["H", 0.6667, 0.6667, 0.33], ["H", 0.8333, 0.0, 0.33], ["H", 0.6667, 0.1667, 0.33], ["H", 0.8333, 0.5, 0.33], ["H", 0.0, 0.8333, 0.33], ["H", 0.0, 0.3333, 0.33], ["Si", 0.0015, 0.5012, 0.9977], ["Si", 0.1657, 0.8312, 0.0], ["Si", 0.0007, 0.9947, 0.9993], ["Si", 0.1633, 0.3337, 0.0006], ["Si", 0.3374, 0.6715, 0.0011], ["Si", 0.3346, 0.171, 0.9996], ["Si", 0.5072, 0.5029, 0.9992], ["Si", 0.6705, 0.8406, 0.0004], ["Si", 0.5078, 0.0037, 0.9999], ["Si", 0.6719, 0.3384, 0.0004], ["Si", 0.8347, 0.6655, 0.0022], ["Si", 0.8359, 0.1685, 0.0015], ["C", 0.17, 0.6686, 0.013], ["C", 0.3366, 0.0026, 0.011], ["C", 0.1662, 0.1666, 0.0122], ["C", 0.3358, 0.5003, 0.0114], ["C", 0.5031, 0.8367, 0.014], ["C", 0.501, 0.3342, 0.0131], ["C", 0.6678, 0.6715, 0.0133], ["C", 0.8388, 0.0017, 0.0135], ["C", 0.6694, 0.1706, 0.0136], ["C", 0.8361, 0.5009, 0.0144], ["C", 0.0016, 0.8327, 0.014], ["C", 0.001, 0.3344, 0.0135], ["Si", 0.1666, 0.6668, 0.0528], ["Si", 0.3343, 0.0004, 0.0525], ["Si", 0.1658, 0.1663, 0.0528], ["Si", 0.3338, 0.4997, 0.0527], ["Si", 0.5005, 0.8341, 0.0534], ["Si", 0.5001, 0.3334, 0.053], ["Si", 0.6664, 0.6676, 0.0532], ["Si", 0.8348, 1.0, 0.0532], ["Si", 0.6671, 0.1678, 0.0533], ["Si", 0.8342, 0.4997, 0.0533], ["Si", 0.9999, 0.8328, 0.0535], ["Si", 0.9997, 0.3335, 0.0531], ["C", 0.1667, 0.5, 0.0663], ["C", 0.3333, 0.8333, 0.0663], ["C", 0.1667, 1.0, 0.0663], ["C", 0.3333, 0.3333, 0.0663], ["C", 0.5, 0.6667, 0.0663], ["C", 0.5, 0.1667, 0.0663], ["C", 0.6667, 0.5, 0.0663], ["C", 0.8333, 0.8333, 0.0663], ["C", 0.6667, 1.0, 0.0663], ["C", 0.8333, 0.3333, 0.0663], ["C", 0.0, 0.6667, 0.0663], ["C", 0.0, 0.1667, 0.0663], ["Si", 0.1667, 0.5, 0.1063], ["Si", 0.3333, 0.8333, 0.1063], ["Si", 0.1667, 1.0, 0.1063], ["Si", 0.3333, 0.3333, 0.1063], ["Si", 0.5, 0.6667, 0.1063], ["Si", 0.5, 0.1667, 0.1063], ["Si", 0.6667, 0.5, 0.1063], ["Si", 0.8333, 0.8333, 0.1063], ["Si", 0.6667, 1.0, 0.1063], ["Si", 0.8333, 0.3333, 0.1063], ["Si", 0.0, 0.6667, 0.1063], ["Si", 0.0, 0.1667, 0.1063], ["C", 0.1667, 0.6667, 0.1196], ["C", 0.3333, 0.0, 0.1196], ["C", 0.1667, 0.1667, 0.1196], ["C", 0.3333, 0.5, 0.1196], ["C", 0.5, 0.8333, 0.1196], ["C", 0.5, 0.3333, 0.1196], ["C", 0.6667, 0.6667, 0.1196], ["C", 0.8333, 0.0, 0.1196], ["C", 0.6667, 0.1667, 0.1196], ["C", 0.8333, 0.5, 0.1196], ["C", 0.0, 0.8333, 0.1196], ["C", 0.0, 0.3333, 0.1196], ["Si", 0.1667, 0.6667, 0.1595], ["Si", 0.3333, 0.0, 0.1595], ["Si", 0.1667, 0.1667, 0.1595], ["Si", 0.3333, 0.5, 0.1595], ["Si", 0.5, 0.8333, 0.1595], ["Si", 0.5, 0.3333, 0.1595], ["Si", 0.6667, 0.6667, 0.1595], ["Si", 0.8333, 0.0, 0.1595], ["Si", 0.6667, 0.1667, 0.1595], ["Si", 0.8333, 0.5, 0.1595], ["Si", 0.0, 0.8333, 0.1595], ["Si", 0.0, 0.3333, 0.1595], ["C", 1.0, 0.5, 0.1726], ["C", 0.1667, 0.8333, 0.1726], ["C", 0.0, 0.0, 0.1726], ["C", 0.1667, 0.3333, 0.1726], ["C", 0.3333, 0.6667, 0.1726], ["C", 0.3333, 0.1667, 0.1726], ["C", 0.5, 0.5, 0.1726], ["C", 0.6667, 0.8333, 0.1726], ["C", 0.5, 1.0, 0.1726], ["C", 0.6667, 0.3333, 0.1726], ["C", 0.8333, 0.6667, 0.1726], ["C", 0.8333, 0.1667, 0.1726], ["Si", 1.0, 0.5, 0.2126], ["Si", 0.1667, 0.8333, 0.2126], ["Si", 0.0, 0.0, 0.2126], ["Si", 0.1667, 0.3333, 0.2126], ["Si", 0.3333, 0.6667, 0.2126], ["Si", 0.3333, 0.1667, 0.2126], ["Si", 0.5, 0.5, 0.2126], ["Si", 0.6667, 0.8333, 0.2126], ["Si", 0.5, 1.0, 0.2126], ["Si", 0.6667, 0.3333, 0.2126], ["Si", 0.8333, 0.6667, 0.2126], ["Si", 0.8333, 0.1667, 0.2126], ["C", 0.1667, 0.6667, 0.2259], ["C", 0.3333, 0.0, 0.2259], ["C", 0.1667, 0.1667, 0.2259], ["C", 0.3333, 0.5, 0.2259], ["C", 0.5, 0.8333, 0.2259], ["C", 0.5, 0.3333, 0.2259], ["C", 0.6667, 0.6667, 0.2259], ["C", 0.8333, 0.0, 0.2259], ["C", 0.6667, 0.1667, 0.2259], ["C", 0.8333, 0.5, 0.2259], ["C", 0.0, 0.8333, 0.2259], ["C", 0.0, 0.3333, 0.2259], ["H", 0.1667, 0.6667, 0.2485], ["H", 0.3333, 0.0, 0.2485], ["H", 0.1667, 0.1667, 0.2485], ["H", 0.3333, 0.5, 0.2485], ["H", 0.5, 0.8333, 0.2485], ["H", 0.5, 0.3333, 0.2485], ["H", 0.6667, 0.6667, 0.2485], ["H", 0.8333, 0.0, 0.2485], ["H", 0.6667, 0.1667, 0.2485], ["H", 0.8333, 0.5, 0.2485], ["H", 0.0, 0.8333, 0.2485], ["H", 0.0, 0.3333, 0.2485], ["O", 0.5207, 0.938, 0.7532], ["O", 0.828, 0.196, 0.6122], ["O", 0.8279, 0.4058, 0.7463], ["Si", 0.4955, 0.8462, 0.6897], ["P", 0.5035, 0.2816, 0.7815], ["Si", 0.0695, 0.8892, 0.9449], ["O", 0.4663, 0.1372, 0.6572], ["O", 0.2389, 0.879, 0.6779], ["Si", 0.8601, 0.7094, 0.7243], ["O", 0.0033, 0.505, 0.6111], ["O", 0.8555, 0.6547, 0.7568], ["O", 0.4252, 0.2904, 0.8056], ["P", 0.7882, 0.9181, 0.7025], ["P", 0.3652, 0.8634, 0.7585], ["O", 0.2418, 0.0811, 0.7109], ["O", 0.3645, 0.6913, 0.9668], ["O", 0.0971, 0.6335, 0.6557], ["Si", 0.1935, 0.9116, 0.709], ["O", 0.6276, 0.4367, 0.7701], ["O", 0.3219, 0.1832, 0.9645], ["O", 0.4131, 0.2057, 0.7543], ["O", 0.7858, 0.121, 0.7839], ["O", 0.5319, 0.5007, 0.6118], ["O", 0.8168, 0.1471, 0.9671], ["Si", 0.6666, 0.4892, 0.6281], ["O", 0.1454, 0.1112, 0.6515], ["O", 0.9497, 0.5414, 0.9053], ["P", 0.1853, 0.3635, 0.9343], ["P", 0.7959, 0.4932, 0.7654], ["P", 0.8569, 0.1977, 0.6439], ["O", 0.6555, 0.3452, 0.6118], ["O", 0.9573, 0.9692, 0.6134], ["O", 0.4656, 0.3578, 0.7078], ["O", 0.1773, 0.4839, 0.728], ["O", 0.1449, 0.3261, 0.9651], ["O", 0.1874, 0.5855, 0.8756], ["Si", 0.6854, 0.5081, 0.9531], ["Si", 0.1406, 0.8074, 0.6495], ["P", 0.2458, 0.2522, 0.6349], ["O", 0.3178, 0.8829, 0.7887], ["O", 0.2003, 0.0132, 0.9249], ["O", 0.6778, 0.875, 0.9657], ["Si", 0.9211, 0.42, 0.8131], ["O", 0.6561, 0.2904, 0.6934], ["P", 0.6839, 0.0153, 0.9515], ["O", 0.2087, 0.2432, 0.9223], ["O", 0.0063, 0.361, 0.7935], ["O", 0.5357, 0.015, 0.6958], ["O", 0.0046, 0.9712, 0.9644], ["O", 0.8194, 0.6512, 0.968], ["O", 0.782, 0.2733, 0.8259], ["O", 0.9102, 0.0992, 0.6507], ["O", 0.3304, 0.5069, 0.9316], ["O", 0.9844, 0.2513, 0.7473], ["O", 0.8285, 0.4836, 0.6501], ["O", 0.3326, 0.3728, 0.6533], ["O", 0.2937, 0.6909, 0.7576], ["Si", 0.9776, 0.9745, 0.6483], ["O", 0.4899, 0.7665, 0.9182], ["O", 0.6077, 0.4752, 0.6601], ["O", 0.8574, 0.5085, 0.7959], ["O", 0.6369, 0.8279, 0.6129], ["O", 0.7128, 0.1517, 0.6587], ["O", 0.23, 0.2861, 0.7393], ["O", 0.6242, 0.8117, 0.695], ["P", 0.112, 0.3118, 0.7254], ["O", 0.5422, 0.0096, 0.9652], ["Si", 0.2012, 0.6564, 0.8446], ["P", 0.3339, 0.6166, 0.7328], ["O", 0.1518, 0.2938, 0.6136], ["O", 0.1912, 0.8348, 0.6162], ["O", 0.7256, 0.5383, 0.9199], ["O", 0.356, 0.7213, 0.707], ["Si", 0.6188, 0.4269, 0.6915], ["O", 0.9658, 0.7724, 0.9218], ["O", 0.0049, 0.4977, 0.965], ["O", 0.8699, 0.8993, 0.677], ["O", 0.3493, 0.6809, 0.6114], ["O", 0.025, 0.7914, 0.713], ["P", 0.9563, 0.2071, 0.7799], ["O", 0.3213, 0.1952, 0.6131], ["O", 0.0418, 0.5433, 0.8326], ["O", 0.8126, 0.0601, 0.7103], ["O", 0.0096, 0.8361, 0.6507], ["O", 0.1508, 0.8323, 0.9656], ["O", 0.0295, 0.132, 0.7899], ["O", 0.0764, 0.3811, 0.9159], ["O", 0.748, 0.5691, 0.7066], ["P", 0.3634, 0.6741, 0.9346], ["O", 0.4612, 0.8186, 0.6568], ["O", 0.3408, 0.6902, 0.8238], ["O", 0.5379, 0.5061, 0.9647], ["O", 0.5867, 0.1968, 0.7857], ["O", 0.804, 0.636, 0.6129], ["P", 0.5799, 0.1489, 0.6758], ["O", 0.6732, 0.3604, 0.9659], ["Si", 0.3805, 0.8617, 0.8194], ["Si", 0.3396, 0.2347, 0.7267], ["P", 0.9691, 0.4992, 0.6425], ["O", 0.4484, 0.2454, 0.9168], ["O", 0.5496, 0.9916, 0.8208], ["P", 0.3119, 0.1733, 0.9316], ["O", 0.2724, 0.8916, 0.7371], ["O", 0.5021, 0.9736, 0.6118], ["O", 0.4503, 0.5871, 0.7382], ["O", 0.9709, 0.3579, 0.6529], ["O", 0.8506, 0.6665, 0.8742], ["O", 0.7016, 0.0344, 0.9214], ["O", 0.256, 0.8335, 0.8437], ["P", 0.8703, 0.6344, 0.9029], ["Si", 0.0997, 0.5427, 0.9049], ["O", 0.8138, 0.8327, 0.7267], ["Si", 0.4895, 0.8243, 0.624], ["Si", 0.6728, 0.1389, 0.805], ["O", 0.2171, 0.6636, 0.9263], ["O", 0.0773, 0.2654, 0.6964]]}, "definitions": "The barrier for holes is the channel's valence edge less the insulator's, and that for electrons is the insulator's conduction edge less the channel's. By our own rule, the glass's valence edge passes over one filled level for every 20 anions, which in oxides usually puts it 0.2 to 0.7 eV under the highest, and with nitrogen can put it further. Its conduction edge passes over up to as many empty levels that are spread over fewer than ten atoms.", "run_times": ["r²SCAN and HSE06 on the channel's crystal (8 atoms): 8 s on 16 vCPUs (Intel Xeon).", "melt, quench and vibrations of the glass with PET-MAD, 6 runs (117 atoms): 1,514 to 3,008 s each on 4 vCPUs (AMD EPYC, Intel Xeon).", "r²SCAN relaxation of the glass in the DFT code, 6 runs (117 atoms): 183 to 1,057 s each on 16 vCPUs (AMD EPYC).", "levels of the glass in the DFT code, once with HSE06 and twice with dielectric-dependent PBE0, 6 runs (117 atoms): 254 to 480 s each on 16 vCPUs (AMD EPYC).", "melt and quench of the insulator on the channel with PET-MAD, 10 runs (284 atoms): 768 to 2,045 s each on 16 vCPUs (AMD EPYC, Intel Xeon).", "r²SCAN relaxation of the stack in the DFT code, 10 runs (380 atoms): 212 to 652 s each on 16 vCPUs (AMD EPYC, Intel Xeon)."]}